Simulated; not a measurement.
{"formula": "Sr2Hf3O8", "space_group": "C2/m", "property": "point defect", "of": {"defect": "Fe on Hf's site", "site": ["Hf", "4h", 0, 0.2629, 0.5]}, "method": {"name": "HSE06 supercell at one k-point, with the atoms held where r²SCAN left them after a search in PBEsol, and corrected for its size", "program": "VASP 6.6.1, with our DFT code for the band gap and the permittivities, and pydefect 0.10.1 for the correction", "known_error": "Twelve levels of V to Ni in five semiconductors, none an oxide or halide, lay 0.2 eV too near the valence band on average and up to 0.75."}, "notes": ["VASP then ran HSE06 on seven of the defect's structures and on the perfect cell, with the atoms held. Those are the states that were stable in r²SCAN or might become so, with any other spin that lay lowest in PBEsol but that neither of the two could hold, and the hybrid hasn't tested any other charge. The valence-band top is the perfect cell's highest level, moved by r²SCAN's step from its k-point to the true top, and the gap of 6.0 eV is HSE06's by our DFT code. These values leave out spin–orbit coupling, which hardly changes the ground state's gap.", "Where Fe has a partly filled d or f shell, its levels are less sure, since its structures and spins come from semilocal functionals, and a hybrid too can misplace such a shell.", "Only the nearest neighbours are listed, so longer bonds may be left out.", "The remaining notes are on the crystal's structure and ground state.", "The gap in r²SCAN is typically 20 to 30% too narrow, by our tests."], "caution": "Some of these results are doubtful; see the notes after them.", "values": {"host_band_gap_eV": 5.95, "stable_charges": [1, 0, -1, -2], "transition_levels": [{"charges": "+1/0", "above_valence_band_eV": 1.15, "below_conduction_band_eV": 4.81}, {"charges": "0/-1", "above_valence_band_eV": 1.29, "below_conduction_band_eV": 4.66}, {"charges": "-1/-2", "above_valence_band_eV": 3.74, "below_conduction_band_eV": 2.21}]}, "structure": {"cell": {"a": 11.859, "b": 6.515, "c": 5.451, "beta": 110.71}, "sites": [["Sr", "4i", 0.2798, 0, 0.8409], ["Hf", "2a", 0, 0, 0], ["Hf", "4h", 0, 0.2629, 0.5], ["O", "4i", 0.0961, 0, 0.4071], ["O", "4i", 0.3969, 0, 0.5445], ["O", "8j", 0.1027, 0.2169, 0.8912]], "relaxed_in": "r²SCAN", "starting_structure": "a calculated one from the Alexandria database"}, "ground_state": {"method": "r²SCAN", "program": "our DFT code", "energy_above_hull_meV_per_atom": 69, "magnetic_order": "none"}, "notes_on_the_results": {"notes": ["Charges from +2 to −4 were calculated, in a supercell of 65 atoms whose images lie 9.9 Å apart. There, at one mean-value k-point, away from Γ, VASP relaxed 41 defect structures with PBEsol, and then, with r²SCAN, the best at each charge that the defect held. A relaxation stops, often at its first step in the second functional, once it is predicted to gain under 4 meV more in the first or 8 meV in the second, and that gain is counted. One that runs out of steps may have up to 50 meV left. The size correction (after Kumagai and Oba) uses a static permittivity of 9.4 to 17.6 by axis. Of two sites it is on the one that is lowest at a charge of −2, by 0.22 eV in PBEsol. Its other charges were started only there, and on another site its levels may differ.", "As the Fermi level rises through the gap, the defect's charge goes from +1 to 0, then −1, then −2. (+1/0) lies 1.15 eV above the valence-band top and 4.81 eV below the conduction-band bottom. (0/−1) lies 1.29 eV above the valence-band top and 4.66 eV below the conduction-band bottom. (−1/−2) lies 3.74 eV above the valence-band top and 2.21 eV below the conduction-band bottom.", "Counting from the valence-band top, the study from r²SCAN's energies, in the same gap, has (+2/+1) at 0.40 eV; (+1/0) at 1.73 eV; (0/−1) at 1.91 eV; (−1/−2) at 4.01 eV; (−2/−3) at 5.92 eV.", "At a charge of −2, with four unpaired electrons and 94% of the atoms' spin on one Fe, it has 4 O at 1.97 to 2.11 Å, where Hf had 6 O at 2.04 to 2.21 Å (of which 2 O are now 2.81 to 2.83 Å away). At a charge of −1, with five unpaired electrons and 86% of the atoms' spin on one Fe, it has 4 O at 1.92 Å, where Hf had 6 O at 2.04 to 2.21 Å (of which 2 O are now 2.85 Å away), and lies 0.3 Å off the site. At a charge of 0, with four unpaired electrons and 90% of the atoms' spin on one Fe, it has 5 O at 1.83 to 2.32 Å, where Hf had 6 O at 2.04 to 2.21 Å (of which 1 O is now 2.45 Å away). At a charge of +1, with three unpaired electrons and 94% of the atoms' spin on one Fe, it has 6 O at 1.82 to 2.06 Å, where Hf had 6 O at 2.04 to 2.21 Å.", "At a charge of +2, HSE06 leaves a force of 1.9 eV/Å, net of any in the perfect cell, on an atom of a localised state that misses being stable by 0.09 eV, so that state might gain up to some tenths of an eV by relaxing.", "The charge 0 is stable by only 0.07 eV, which is within this method's error, so it may not be stable at all. HSE06 often makes so wide a gap too narrow, by a few tenths of an eV or, in the widest, by over 2 eV, so levels may lie further from one edge or both than is given, and one just inside the true gap may be missed."]}, "run_times": {"this_property": ["Our DFT code, r²SCAN single point (13 atoms, 48 k-points): 8 s on 4 vCPUs (Intel Xeon 6975P-C).", "Our DFT code, HSE06 single point with band energies (13 atoms, 30 k-points, bands at 5 k-points): 40 s on 16 vCPUs (AMD EPYC).", "Our DFT code, r²SCAN single point with band energies (13 atoms, 135 k-points, bands at 4 k-points): 20 s on 4 vCPUs (Intel Xeon 6975P-C).", "Our DFT code, r²SCAN DFPT Γ-point phonons, permittivity and Born charges with their ground state (13 atoms, 48 k-points, further k-points of its own for the field's response): 5 s on one H100 GPU.", "pydefect, finite-size charge corrections, 49 runs: 2 to 3 s each on 4 vCPUs, summing to 2.0 min.", "Its runs, timed or not, include those on the perfect crystal, and the semilocal search for the defect's structures."]}}